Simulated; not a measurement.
{"formula": "Li5GaS4", "space_group": "P2_1/m", "property": "effective masses", "method": {"name": "r²SCAN without spin–orbit coupling or phonons, as the bare bands' conductivity masses, averaged over each edge's carriers at 300 K", "program": "The DFT code and BoltzTraP2 26.3.1", "known_error": "In our tests against HSE06 with spin–orbit coupling, r²SCAN's mean masses were 8% off for the electrons of 12 semiconductors and 13% off for the holes of nine, which were mostly too light."}, "notes": ["A carrier's mass is the harmonic mean over directions.", "The distance to the next band is the least at one k-point, among the states within 0.1 eV of the edge.", "Coordinates of k are in the reciprocal axes of the conventional cell.", "The remaining notes are on the crystal's structure and ground state.", "The gap in r²SCAN is typically 20 to 30% too narrow, by our tests."], "structure": {"cell": {"a": 6.246, "b": 7.815, "c": 6.871, "beta": 90.67}, "sites": [["Li", "2a", 0, 0, 0], ["Li", "2e", 0.0085, 0.25, 0.4606], ["Li", "2e", 0.3448, 0.25, 0.8335], ["Li", "4f", 0.3549, 0.5134, 0.3337], ["Ga", "2e", 0.6287, 0.25, 0.1718], ["S", "2e", 0.2613, 0.25, 0.1733], ["S", "2e", 0.7527, 0.25, 0.8632], ["S", "4f", 0.2432, 0.5137, 0.669]], "relaxed_in": "r²SCAN", "starting_structure": "a calculated one from the Open Quantum Materials Database"}, "values": {"electron_mass_mₑ": 0.54, "electron_masses_by_direction_mₑ": {"along b": 0.33, "along c": 0.58, "along a": 1.4}, "electron_density_of_states_mass_mₑ": 0.62, "effective_density_of_conduction_states_at_300_K_per_cm3": 1.2e+19, "conduction_bottom_at": "zone-boundary point k = (0, 0, 0.5)", "distance_to_the_next_conduction_band_eV": 0.54, "hole_mass_mₑ": 0.88, "hole_masses_by_direction_mₑ": {"at 2° from the normal to the bc plane": 0.37, "at 2° from c": 2.4, "along b": 3.0}, "hole_density_of_states_mass_mₑ": 1.4, "effective_density_of_valence_states_at_300_K_per_cm3": 4.3e+19, "valence_top_at": "Γ", "distance_to_the_next_valence_band_eV": 0.11}, "ground_state": {"method": "r²SCAN", "program": "dft", "energy_above_hull_meV_per_atom": 15, "magnetic_order": "none"}, "run_times": {"this_property": ["r²SCAN single point with band energies, 6 runs (20 atoms, 36 k-points): from 7 s (bands at 53 k-points) to 18 s (bands at 320 k-points) on 16 vCPUs (AMD EPYC), summing to 78 s.", "BoltzTraP2, band interpolation and Boltzmann transport (20 atoms, 5 bands, 812 irreducible k-points): 29 s on 4 vCPUs (AMD EPYC).", "Together these used 23 vCPU-minutes."]}}